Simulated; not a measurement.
{"formula": "MgZnSi2As4", "space_group": "I-4", "property": "pair of antisites", "of": {"defect": "Mg and Zn on each other's sites", "charge": 0}, "method": {"name": "r²SCAN supercell, relaxed in a fixed cell", "program": "dft", "known_error": "It wasn't checked against measurement; in our tests larger cells changed it by up to 0.52 eV, and may change it by more where the two atoms aren't neighbours or leave their sites."}, "notes": ["Two nearby atoms of unlike elements, from among As, Mg, Si and Zn, were exchanged in a supercell of 64 atoms that repeats every 11.5 Å, and all atoms were relaxed in the fixed cell.", "Only the neutral defect was calculated, though in a crystal with a gap a charged one may cost less.", "An element's sites are numbered in the order in which the structure lists them.", "The remaining notes are on the crystal's structure and ground state.", "The gap in r²SCAN is typically 20 to 30% too narrow, by our tests."], "caution": "Some of these results are doubtful; see the notes after them.", "values": {"energy_to_exchange_two_nearby_atoms_eV": -0.1}, "structure": {"cell": {"a": 5.742, "c": 10.893}, "sites": [["Mg", "2a", 0, 0, 0], ["Zn", "2c", 0, 0.5, 0.25], ["Si", "2b", 0, 0, 0.5], ["Si", "2d", 0, 0.5, 0.75], ["As", "8g", 0.2253, 0.2425, 0.6282]], "relaxed_in": "r²SCAN", "starting_structure": "a calculated one from the Open Quantum Materials Database"}, "ground_state": {"method": "r²SCAN", "program": "dft", "energy_above_hull_meV_per_atom": 14, "magnetic_order": "none"}, "notes_on_the_results": {"notes": ["The cheapest pair is Mg–Zn (3.96 Å), whose exchange takes −0.10 eV. Since that is below zero, the crystal is lower with some atoms exchanged than in this order.", "The mean distance to the atoms that were nearest to each site goes from 2.57 to 2.47 Å with Zn on Mg's site (4 As) and from 2.49 to 2.59 Å with Mg on Zn's site (4 As).", "The crystal's gap in r²SCAN is 1.49 eV, and the swap leaves no level deep in it, and no free electrons or holes.", "A learned potential (PET-OMat) gave DFT its first guess, and found no other low minimum by pushing the atoms around this pair, leaving aside any in which it goes back. Further pairs were relaxed only with that potential, which puts Si2–Zn (4.06 Å), Mg–Si2 (3.96 Å), Si1–Zn (3.96 Å) and 5 more higher, though it can misrank them."]}, "run_times": {"this_property": ["The learned potential PET-OMat, relaxations of a supercell with an antisite pair (64 atoms, 9 defect positions): 30 s on 16 vCPUs (AMD EPYC).", "r²SCAN relaxation in a fixed cell, 2 runs (64 atoms, 9 k-points, 4 steps): 33 to 47 s each on 16 vCPUs (AMD EPYC).", "r²SCAN single point, 3 runs (64 atoms): from 49 s (16 k-points) to 81 s (9 k-points, spin-polarised) on 16 vCPUs (AMD EPYC), summing to 3.2 min.", "r²SCAN single point, 2 runs (8 atoms): 15 s (72 k-points) and 17 s (128 k-points) on 4 vCPUs (Intel Xeon).", "Together these used 82 vCPU-minutes.", "Its runs, timed or not, include those on the perfect crystal."]}}